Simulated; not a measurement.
{"material": "amorphous Si₇₂Y₂₈ oxynitride with 10% N", "family": "silicate glasses and oxynitrides", "design": {"base": "Si", "second": "Y", "second_percent": 28, "third": null, "third_percent": 0, "fourth": null, "fourth_percent": 0, "nitrogen": 10}, "nominal_atomic_percent": {"N": 6.39, "O": 57.53, "Si": 25.98, "Y": 10.1}, "method": "The learned potential PET-MAD-S 1.6 cooled 6 melts of about 99 atoms (starting temperature 3900 to 4400 K) at 86 to 97 K/ps, with its pressure corrected to DFT's, to 45% of their starting temperature, and then to 300 K in a few ps. r²SCAN+rVV10 then relaxed each glass's atoms and volume at 0 K. Springs kept the hot anions from pairing. So fast a quench leaves more disorder than a real glass has, and the composition may really crystallise or unmix. VASP then calculated the cells in r²SCAN+rVV10 at one k-point, without spin. A cell counts as relaxed if no force is over 0.15 eV/Å. A learned potential proposes how the ions follow a strain or a field, and directions in which it slides are pinned. That can leave one cell's modulus a fifth too high. The moduli are Voigt's averages, an upper bound. Neighbours are counted within 1.32 times the cation's usual distance to its three nearest anions, and their means are over the cations. The mean bond length averages each kind of bond's median. The formation energy is from the elements' crystals and molecules, whose runs had their own cutoff and k-meshes, with no correction. The electrons' responses are plain r²SCAN's. The spectrum is of independent electrons on a finer mesh, with the empty bands raised by HSE06's shift. Tauc's line is fitted where α is 30,000 to 200,000 per cm, and no gap is given where it ends well below the cells' lowest transitions. The index is at 633 nm, from ε∞ in a finite field, with that spectrum's dispersion.", "check_against_measurements": {"summary": "Against measurements on dense films and bulk glasses of oxides and oxynitrides, this method's mean error, and its root-mean-square error in a change, were: density 1% low and 5% (45 cases); Young's modulus 18% low and 21% (29 cases); index 1% high and 3% (34 cases); dielectric constant κ 3% low and 37% (76 cases); Tauc gap 13% low and 23% (31 cases, and 1 with no value). Over amorphous materials of all sorts, they were 1% high and 2% for 50 bond lengths, and 1% high and 13% for 53 coordination numbers. No formation energy or thermal conductivity was compared.", "properties": {"density": {"bar": "met", "least_change_taken_as_resolved": "12%"}, "Young's modulus": {"bar": "missed, with an error in a change of 21% (23% among films), against a bar of 11% and 64% for predicting no change", "least_change_taken_as_resolved": "26%"}, "refractive index": {"bar": "missed, with an error in a change of 4.1% among films, against a bar of 3.5% and 19% for predicting no change", "least_change_taken_as_resolved": "7%"}, "dielectric constant κ": {"bar": "missed, with an error in a change of 37% (45% among films), against a bar of 15% and 90% for predicting no change", "least_change_taken_as_resolved": "57%"}, "Tauc gap": {"bar": "missed, with an error in a change of 23%, against a bar of 9% and 39% for predicting no change", "least_change_taken_as_resolved": "26%"}, "mean bond length": {"bar": "missed, with an error in a change of 2.7% among films, against a bar of 2% and 22% for predicting no change", "least_change_taken_as_resolved": "4%"}, "mean coordination number": {"bar": "missed, with an error in a change of 13% (15% among films), against a bar of 10% and 69% for predicting no change", "least_change_taken_as_resolved": "17%"}}}, "density_g_per_cm3": {"mean": 3.34, "standard_error": 0.03, "cells": 6}, "youngs_modulus_gpa": {"mean": 91.609, "standard_error": 3.17, "cells": 6}, "refractive_index": {"mean": 1.701, "standard_error": 0.007, "cells": 4}, "static_dielectric_constant": {"mean": 8.353, "standard_error": 0.262, "cells": 4}, "tauc_gap_ev": {"mean": 5.777, "standard_error": 0.07, "cells": 4}, "mean_coordination": {"mean": 4.698, "standard_error": 0.049, "cells": 6}, "mean_bond_length_angstrom": {"mean": 1.913, "standard_error": 0.01, "cells": 6}, "formation_energy_ev_per_atom": {"mean": -2.996, "standard_error": 0.016, "cells": 6}, "reuss_lower_bound_on_youngs_modulus_gpa": 80.141, "neighbours": {"N": {"Si": {"number": 2.263, "median_distance_angstrom": 1.693}, "Y": {"number": 0.947, "median_distance_angstrom": 2.425}}, "O": {"Si": {"number": 1.574, "median_distance_angstrom": 1.633}, "Y": {"number": 1.015, "median_distance_angstrom": 2.349}}, "Si": {"N": {"number": 0.555, "median_distance_angstrom": 1.693}, "O": {"number": 3.484, "median_distance_angstrom": 1.633}}, "Y": {"N": {"number": 0.6, "median_distance_angstrom": 2.425}, "O": {"number": 5.8, "median_distance_angstrom": 2.349}}}, "spectrum": {"note": "Near and below the gap it includes the defect states that so fast a quench leaves.", "photon_energy_ev": [4.8, 5.3, 5.8, 6.3, 6.8, 7.3, 7.8, 8.3, 8.8], "epsilon_2": [0.0, 0.003, 0.028, 0.131, 0.292, 0.627, 1.045, 1.64, 2.171]}, "notes_on_the_results": {"remarks": ["HSE06's highest filled and lowest empty levels at Γ, which may be a defect's, lie 5.20, 5.51, 5.21, 5.20 eV apart in the cells. It puts the six levels on each side of the gap 1.09 eV further apart, on average, than r²SCAN does.", "Tauc's line is fitted to the cells' mean r²SCAN spectrum of independent electrons, raised by that much, where α is 30,000 to 200,000 cm⁻¹. α first reaches 10,000 cm⁻¹ at 6.05 eV and 100,000 cm⁻¹ at 7.25 eV.", "The cells' own indices are 1.699, 1.701, 1.718, 1.686, and those cells' mean density is 3.341 g/cm³."]}, "run_times": ["melt and quench on the learned potential PET-MAD-S 1.6 (with VASP's single points, to correct its pressure), 6 runs (97 to 102 atoms): 4,590 to 4,998 s each on 4 vCPUs (AMD EPYC).", "r²SCAN+rVV10 relaxation in VASP, 6 runs (97 to 102 atoms): 293 to 845 s each on 16 vCPUs (AMD EPYC).", "r²SCAN response to a field in VASP, 4 runs (97 to 102 atoms): 978 to 2,554 s each on 16 vCPUs (AMD EPYC, Intel Xeon).", "r²SCAN+rVV10 force constants in VASP, 4 runs (97 to 102 atoms): 621 to 812 s each on 16 vCPUs (AMD EPYC).", "r²SCAN+rVV10 elastic constants in VASP, 6 runs (97 to 102 atoms): 613 to 1,175 s each on 16 vCPUs (AMD EPYC, Intel Xeon).", "HSE06 levels in VASP, 4 runs (97 to 102 atoms): 125 to 207 s each on 16 vCPUs (AMD EPYC, Intel Xeon).", "r²SCAN optical spectrum in VASP, 4 runs (97 to 102 atoms): 439 to 636 s each on 16 vCPUs (AMD EPYC, Intel Xeon)."]}